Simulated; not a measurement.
{"formula": "Rb2BaNpO5", "space_group": "Immm", "property": "relaxed structure and formation energy", "method": {"name": "r²SCAN", "program": "dft", "known_error": "On compounds of Pa to Cm in our tests, with or without rVV10, it missed over 50 measured formation enthalpies by 0.07 to 0.08 eV per atom and 147 volumes by 2.2% on average."}, "notes": ["A learned potential took the relaxation's first steps, and DFT finished it. No distortion of lower symmetry was looked for, except any that an order of spins or orbitals brings, so the crystal may be unstable against one.", "The values with spin–orbit coupling rest on a further run, with no atom moved and the spins started along c. All the others leave it out. With Pa to Cm we haven't tested the coupling's effect on the formation energy against measurement, and it can differ much between functionals and between programs.", "The hull is built from a list of measured and predicted phases of these elements, in the same method. Most of those were relaxed by a learned potential and then loosely by DFT, which in a few left the potential's cell as it was.", "In our tests the cohesive energies of Th to Cm missed by up to 1 eV per atom.", "A label such as O1 counts that element's sites, in the structure's order.", "The formation energy is relative to bcc Rb, bcc Ba, α-Np and O₂ molecules.", "Our list of phases has no other structure of this formula, so none was compared.", "A partly filled 5f shell has several states in r²SCAN, and a calculation can end in one that is up to 0.1 eV per atom above the lowest, with another gap and another ranking of the magnetic orders.", "The moments on neptunium are the spins alone, without the orbital moment, which opposes the spin and is usually as large or larger. The real moments on neptunium, and their order, may be quite different, or they may vanish.", "Neptunium has no stable isotope, so this crystal is radioactive.", "Its gap is called direct or indirect in the zone of the magnetic cell, which is twice as large as the crystal's primitive cell and folds its bands. r²SCAN puts the filled 5f levels of neptunium too high and the empty ones too low, so the real gap may be much wider than r²SCAN's, as it was by 1.5 to 2 eV in our tests of three dioxides.", "With spin–orbit coupling a gap in r²SCAN is usually too narrow, so it needn't be nearer the real one than the gap without.", "r²SCAN can choose the wrong magnetic order, or give one to a crystal that really has none."], "values": {"formation_energy_eV_per_atom": -2.731, "energy_above_hull_meV_per_atom": 2, "cohesive_energy_eV_per_atom": 5.19, "band_gap_eV": 2.02, "gap_is_direct": false, "least_direct_gap_eV": 2.04, "density_g_per_cm3": 5.97, "volume_Å3_per_atom": 19.32, "magnetic_order": "antiferromagnetic", "kind_of_order_is_decided_in_this_method": true, "net_moment_μB_per_formula_unit": 0.0, "formation_energy_with_spin_orbit_eV_per_atom": -2.762, "band_gap_with_spin_orbit_eV": 1.64, "dimensions_of_bonding": 3, "is_polar": false, "nearest_neighbours_Å": {"Np–O": 2.02, "Rb–O": 2.83, "Ba–O": 3.0}, "neighbours": {"Rb": "7 O (2 at 2.83, 1 at 2.95 and 4 at 3.02 Å)", "Ba": "10 O (8 at 3.00 and 2 at 3.04 Å)", "Np": "6 O (4 at 2.02 and 2 at 2.13 Å) [NpO₆ octahedron]", "O1": "2 Np at 2.13 Å (180° apart), 2 Rb at 2.95 Å and 2 Ba at 3.04 Å", "O2": "1 Np at 2.02 Å, 3 Rb (1 at 2.83 and 2 at 3.02 Å) and 2 Ba at 3.00 Å"}, "shortest_distances_of_other_pairs_Å": {"Rb–Np": 3.64, "Ba–Np": 3.72, "Rb–Rb": 3.8}, "lowest_mixture_of_other_formulas": [{"formula": "Rb2NpO4", "space_group": "I4/mmm", "share_of_atoms": 0.389, "formation_energy_eV_per_atom": -2.708, "structure_is_from": "the Materials Project"}, {"formula": "Ba3NpO6", "space_group": "P2_1/c", "share_of_atoms": 0.37, "formation_energy_eV_per_atom": -3.199, "structure_is_from": "our own calculations"}, {"formula": "Rb6NpO6", "space_group": "R-3", "share_of_atoms": 0.241, "formation_energy_eV_per_atom": -2.056, "structure_is_by_analogy": true}], "energy_above_that_mixture_meV_per_atom": 2}, "structure": {"cell": {"a": 4.269, "b": 6.084, "c": 13.389}, "sites": [["Rb", "4i", 0, 0, 0.2796], ["Ba", "2b", 0, 0.5, 0.5], ["Np", "2d", 0.5, 0, 0.5], ["O", "2c", 0.5, 0.5, 0], ["O", "8l", 0, 0.2598, 0.1045]], "relaxed_in": "r²SCAN", "before_relaxation": {"source": "a calculated one from the Alexandria database", "space_group": "Immm", "cell": {"a": 4.298, "b": 6.17, "c": 13.548}, "sites": [["Rb", "4i", 0, 0, 0.2796], ["Ba", "2b", 0, 0.5, 0.5], ["Np", "2d", 0.5, 0, 0.5], ["O", "2c", 0.5, 0.5, 0], ["O", "8l", 0, 0.2613, 0.1043]]}}, "notes_on_the_results": {"notes": ["Through its 10 O, Ba shares faces with 2 Ba and 4 Np, and corners with 2 Ba. Through its 6 O, Np shares faces with 4 Ba, and corners with 2 Np (Np–O–Np 180°). That count leaves out Rb.", "The relaxed crystal is itself among the listed phases, one from Alexandria."]}, "run_times": {"relaxation_and_ground_state": ["The learned potential PET-OMat, first guess at the structure, which DFT may not use (9 atoms): 11 s on 4 vCPUs (AMD EPYC).", "r²SCAN single point, 12 runs: from 11 s (9 atoms, 48 k-points, light settings) to 78 s (9 atoms, 240 k-points, spin-polarised) on 4 vCPUs (Intel Xeon), summing to 6.8 min.", "r²SCAN single point, 6 runs (spin-polarised): from 11 s (18 atoms, 36 k-points, light settings) to 27 s (18 atoms, 24 k-points, light settings) on 16 vCPUs, summing to 1.8 min.", "r²SCAN relaxation (9 atoms, 48 k-points, spin-polarised, 7 steps): 2.3 min on 4 vCPUs (Intel Xeon).", "r²SCAN single point with band energies, 3 runs (18 atoms, spin-polarised): from 15 s (3×3×3 k-mesh, bands at 12 k-points) to 23 s (120 k-points, bands at 77 k-points) on 16 vCPUs (AMD EPYC), summing to 55 s.", "r²SCAN+SOC single point with band energies, 2 runs (18 atoms, 3×3×3 k-mesh): 63 s (bands at 12 k-points) and 17 min (with a search for the band edges over many further k-points) on 16 vCPUs.", "Together these used 6.2 vCPU-hours."]}}